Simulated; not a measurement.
{"formula": "Mg2Ga5", "space_group": "C2/m", "property": "Bader charges", "method": {"name": "r²SCAN, with Bader's analysis of the density", "program": "our DFT code", "known_error": "In our tests on over 100 crystals, our DFT code's and VASP's mean charges of an element differed by 0.01 e in the median, and by about 0.3 e at most, in perchlorates, where our DFT code's match a calculation with all the electrons."}, "notes": ["Sites are numbered by element in the order of the structure's list, and are given only where an element's atoms differ by 0.05 e or more.", "A Bader charge is not an oxidation state: in a salt it's usually smaller, and in an alloy it also counts how the atoms share the space.", "Our own script averages the atoms' charges, and gives any maximum of the density on a bond between two like atoms of a non-metal or metalloid to those atoms.", "Electrons between the atoms, as in an electride, count as an atom's unless the density has a maximum there."], "caution": "The crystal's structure or ground state is in some doubt; see the notes after the results.", "structure": {"cell": {"a": 9.497, "b": 4.051, "c": 6.614, "beta": 96.43}, "sites": [["Mg", "4i", 0.4253, 0, 0.2777], ["Ga", "2a", 0, 0, 0], ["Ga", "4i", 0.1437, 0, 0.4242], ["Ga", "4i", 0.2882, 0, 0.8504]], "relaxed_in": "r²SCAN", "starting_structure": "a calculated one from the Alexandria database"}, "values": {"mean_charges_e": {"Mg": 1.54, "Ga": -0.62}, "charges_of_unlike_sites_e": {"Ga1": -0.58, "Ga2": -0.73, "Ga3": -0.52}, "mean_basin_volumes_Å3": {"Mg": 6.5, "Ga": 22.7}}, "ground_state": {"method": "r²SCAN", "program": "our DFT code", "energy_above_hull_meV_per_atom": 103, "magnetic_order": "none"}, "notes_on_the_results": {"notes": ["The remaining notes are on the crystal's structure and ground state.", "Started from a learned potential's guess instead, DFT relaxes the crystal into another form, with space group C2/m and 18.40 Å³ per atom, which is 22 meV per atom lower.", "The crystal lies 103 meV per atom above another structure of this formula, one from the Materials Project in space group I4/mmm."]}, "run_times": {"this_property": ["Our DFT code, r²SCAN single point with Bader charges (7 atoms, 768 k-points): 6 s on 16 vCPUs (AMD EPYC)."]}}